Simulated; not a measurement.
{"formula": "C9H16O5", "space_group": "P2_1", "property": "relaxed structure and formation energy", "method": {"name": "r²SCAN+rVV10", "program": "dft", "known_error": "On molecular and organic crystals with hydrogen in our tests, none with a Hubbard U, it put 14 formation energies 0.1 eV per atom below their measured enthalpies, and made volumes 5% too small, on average. Its competing phases and elements may have used any of our builds. Put on one zero, their energies agreed within 0.13 meV per atom in nine of ten, but about one magnetic run in fifty ended in another state."}, "notes": ["The hull is built from a list of measured and predicted phases of these elements, in the same method. Most of those were relaxed by a learned potential and then loosely by DFT, which in a few left the potential's cell as it was.", "The formation energy leaves out zero-point energy, which matters with so much hydrogen.", "The cohesive energy is relative to free atoms, and not to free molecules.", "An organic compound can lie far above the hull and still keep, since its bonds change only over high barriers.", "The groups are judged by their atoms' distances, and leave out bonds to metals.", "A label such as C1 counts that element's sites, in the structure's order.", "The formation energy is relative to graphite, H₂ molecules and O₂ molecules.", "Our list of phases has no other structure of this formula, so none was compared.", "In a crystal of molecules, the gap in r²SCAN+rVV10 was typically 35 to 45% narrower than by G₀W₀ in our tests."], "structure": {"cell": {"a": 6.05, "b": 9.539, "c": 8.093, "beta": 102.49}, "sites": [["C", "2a", 0.0093, 0, 0.1224], ["C", "2a", 0.0911, 0.1817, 0.705], ["C", "2a", 0.1526, 0.3243, 0.6454], ["C", "2a", 0.1639, 0.9395, 0.2789], ["C", "2a", 0.2223, 0.4294, 0.9206], ["C", "2a", 0.2666, 0.3147, 0.4976], ["C", "2a", 0.2702, 0.6767, 0.9134], ["C", "2a", 0.374, 0.5467, 1.0097], ["C", "2a", 0.3748, 0.7195, 0.7661], ["H", "2a", -0.0243, 0.1275, 0.6028], ["H", "2a", 0.0108, 0.1868, 0.8129], ["H", "2a", 0.0899, 0.9887, 0.0137], ["H", "2a", 0.1568, 0.2633, 0.3901], ["H", "2a", 0.2222, 0.3375, 1.0017], ["H", "2a", 0.2465, 0.8446, 0.2461], ["H", "2a", 0.2452, 0.1199, 0.7402], ["H", "2a", 0.213, 0.8671, 0.6091], ["H", "2a", 0.2866, 0.7652, 1.0014], ["H", "2a", 0.2959, 0.0147, 0.3322], ["H", "2a", 0.3072, 0.4198, 0.4603], ["H", "2a", 0.3175, 0.6483, 0.6595], ["H", "2a", 0.4226, 0.2545, 0.536], ["H", "2a", 0.4601, 0.4849, 0.2396], ["H", "2a", 0.4403, 0.212, 0.1957], ["H", "2a", 0.4507, 0.0296, 0.0018], ["O", "2a", 0.0332, 0.6462, 0.8539], ["O", "2a", 0.0446, 0.9108, 0.4098], ["O", "2a", 0.3063, 0.3971, 0.7741], ["O", "2a", 0.3184, 0.8612, 0.7192], ["O", "2a", 0.3592, 0.5582, 0.1808]], "relaxed_in": "r²SCAN+rVV10", "before_relaxation": {"source": "a measured one from the Crystallography Open Database", "space_group": "P2_1", "cell": {"a": 6.227, "b": 9.817, "c": 8.292, "beta": 102.56}, "sites": [["C", "2a", 0.008, 0, 0.1358], ["C", "2a", 0.0943, 0.1858, 0.697], ["C", "2a", 0.1512, 0.3255, 0.6409], ["C", "2a", 0.158, 0.9386, 0.2875], ["C", "2a", 0.2145, 0.4295, 0.9104], ["C", "2a", 0.2639, 0.3204, 0.4983], ["C", "2a", 0.2659, 0.6709, 0.9068], ["C", "2a", 0.3635, 0.5422, 0.9985], ["C", "2a", 0.3816, 0.7182, 0.7742], ["H", "2a", 0.0048, 0.1381, 0.6055], ["H", "2a", 0.0149, 0.1953, 0.7835], ["H", "2a", 0.0806, 0.9954, 0.0423], ["H", "2a", 0.1707, 0.2749, 0.4067], ["H", "2a", 0.2116, 0.3501, 0.9815], ["H", "2a", 0.2242, 0.8561, 0.256], ["H", "2a", 0.2271, 0.1353, 0.7375], ["H", "2a", 0.2367, 0.8566, 0.639], ["H", "2a", 0.27, 0.7446, 0.9872], ["H", "2a", 0.2755, 0.0023, 0.3307], ["H", "2a", 0.293, 0.4114, 0.4665], ["H", "2a", 0.3402, 0.6597, 0.6782], ["H", "2a", 0.4001, 0.2716, 0.5305], ["H", "2a", 0.4339, 0.4988, 0.2223], ["H", "2a", 0.4605, 0.2107, 0.1852], ["H", "2a", 0.4839, 0.0285, 0.0112], ["O", "2a", 0.0401, 0.6398, 0.8339], ["O", "2a", 0.0429, 0.9071, 0.4139], ["O", "2a", 0.2981, 0.3971, 0.7685], ["O", "2a", 0.3272, 0.8555, 0.7272], ["O", "2a", 0.3491, 0.5533, 0.1665]]}}, "values": {"formation_energy_eV_per_atom": -0.405, "energy_above_hull_meV_per_atom": 193, "cohesive_energy_eV_per_atom": 4.44, "band_gap_eV": 5.98, "gap_is_direct": true, "least_direct_gap_eV": 5.98, "density_g_per_cm3": 1.49, "volume_Å3_per_atom": 7.6, "magnetic_order": "none", "covalent_groups_of_non_metals_per_formula_unit": {"C9H16O5": 1}, "dimensions_of_bonding": 0, "is_polar": true, "nearest_neighbours_Å": {"H–O": 0.98, "C–H": 1.09, "C–O": 1.41}, "neighbours": {"C1, C5, C7 and C8": "1 H at 1.10 Å, 1 O at 1.41 to 1.44 Å and 2 C at 1.52 to 1.53 Å", "C2 and C6": "3 H at 1.09 Å and 1 C at 1.51 to 1.52 Å", "C3": "2 O at 1.42 and 1.44 Å and 2 C at 1.51 and 1.52 Å", "C4 and C9": "2 H at 1.09 to 1.10 Å (108° apart), 1 O at 1.43 Å and 1 C at 1.52 Å (O–C–C 110 to 112°)", "H1, H2, H3, H4, H5, H6, H7, H9, H10, H11, H12, H13, H15 and H16": "1 C at 1.09 to 1.10 Å", "H8 and H14": "1 O at 0.98 Å, facing 1 O at 1.76 Å (O–H···O 160 to 169°)", "O1, O2 and O3": "2 C at 1.42 to 1.44 Å (110 to 115° apart)", "O4 and O5": "1 H at 0.98 Å and 1 C at 1.41 to 1.43 Å"}, "lowest_mixture_of_other_formulas": [{"formula": "H2O", "space_group": "R-3", "share_of_atoms": 0.5, "formation_energy_eV_per_atom": -1.067, "structure_is_from": "the Materials Project"}, {"formula": "CH4", "space_group": "I-43m", "share_of_atoms": 0.25, "formation_energy_eV_per_atom": -0.258, "structure_is_from": "the Materials Project"}, {"formula": "C", "share_of_atoms": 0.25}], "energy_above_that_mixture_meV_per_atom": 193}, "measured": ["Measured at an unlisted temperature: a = 6.227 Å, b = 9.817 Å, c = 8.292 Å and β = 102.56° (Acta Crystallographica E, 2003; COD 2202141). The relaxed volume is 7.8% smaller. In the measured cell, the relaxed fractional coordinates put every atom but H within 0.19 Å of its measured place, and every H within 0.28 Å. A measured place of H is often rough, above all where it was found with X-rays, which hardly see H and put it too near the atom that it is bonded to."], "notes_on_the_results": {"notes": ["DFT reaches this structure both by itself and after a learned potential has taken the relaxation's first steps. No distortion of lower symmetry was looked for, except any that an order of spins or orbitals brings, so the crystal may be unstable against one.", "Its volume ends 8% smaller than in the measured structure from which it began. The calculation leaves out thermal and zero-point expansion.", "The strongest bonds, judged by their lengths, form separate C₉H₁₆O₅ groups, and the shortest contact between those is H–O at 1.76 Å. Between atoms other than H it is O–O at 2.70 Å.", "No moments survive from a start with parallel spins.", "The band gap is direct, at Γ. The valence bands are as high at a point near k = (0.25, 0, −0.25), to within 0.01 eV. Here k is in the reciprocal axes of the conventional cell."]}, "run_times": {"relaxation_and_ground_state": ["The learned potential PET-MAD, first guess at the structure, which DFT may not use (60 atoms): 36 s on 4 vCPUs (AMD EPYC).", "r²SCAN+rVV10 single point, 2 runs (60 atoms, 20 k-points, spin-polarised): 14 to 16 s each on 16 vCPUs (AMD EPYC).", "r²SCAN+rVV10 relaxation, 4 runs (60 atoms): from 17 s (20 k-points, 5 steps) to 32 s (20 k-points, 14 steps) on 16 vCPUs (AMD EPYC), summing to 91 s.", "r²SCAN+rVV10 single point with band energies, 2 runs (60 atoms, 20 k-points): 14 s (bands at 22 k-points) and 30 s (bands at 78 k-points) on 16 vCPUs (AMD EPYC).", "Together these used 46 vCPU-minutes."]}}